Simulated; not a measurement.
{"reaction": "SiHMe3 + H2O → SiMe3(OH) + H2", "what": "Exchange of H in trimethylsilane with H2O, in the gas", "ligands": {"Me": "methyl", "OH": "hydroxo"}, "about": "Each species is calculated as one uncharged molecule in vacuum, in its lowest form found, whatever its form in a real solid, liquid or vapour. Molecules are chosen to fill series, and some have never been made.", "series": ["Exchange of X in SiMe3X with H2O, in the gas", "Exchange of H in SiHZ3 with H2O, in the gas", "Exchange of H in SiHMe3 with a co-reactant, in the gas"], "method": {"program": "The DFT code, in Gaussian basis sets, with all electrons and scalar relativity (X2C).", "structures": "Shapes, conformers and spins were searched with the learned potential OrbMol-v2. The lowest few of each spin were then relaxed in PBE0-D3(BJ), which also gave the harmonic vibrations. That used x2c-TZVPPall on C and H, and the energies' basis on other atoms.", "energies": "Single points on those structures, each with a search for lower electronic states, in x2c-TZVPPall (quadruple zeta from K on) with added diffuse functions, and with no counterpoise correction. Open shells are unrestricted, and so is a singlet where that lowers it. Each species has the spin that is lowest in ωB97M-V, which is the main method. ωB97M(2) is a double hybrid.", "CCSD(T)": "On restricted Hartree–Fock orbitals, in x2c-TZVPPall, plus MP2's change on going to x2c-QZVPPall with added diffuse functions. Hf to Hg instead have cc-pwCVTZ-PP and cc-pwCVQZ-PP, with core potentials. The valence is correlated, with any shells just under it, and the rest is frozen. It isn't extrapolated to a complete basis.", "thermal_terms": "An ideal gas at 1 bar, of rigid rotors with PBE0-D3(BJ)'s unscaled harmonic vibrations. The entropy of modes under about 100 cm⁻¹ is damped by Grimme's formula. Only one conformer counts, so entropies and free energies of floppy molecules are rough. All the methods share these terms, and the spin–orbit shift.", "charges_and_bond_orders": "Intrinsic charges and spin populations come from the DFT code's own form of intrinsic atomic orbitals, and bond orders are Wiberg–Mayer indices in similar orbitals.", "spin_orbit_coupling": "Only degenerate radicals' first-order lowering is counted, from their PBE0 orbitals, or for a free atom from the DFT code's built-in PBE atom."}, "check_against_measurements": "On 30 measured exchange enthalpies (nearly all the mean, per ligand, of replacing all of a centre's halides, methyls or hydrides with HF or water), ωB97M-V is off by a mean of 5 kJ/mol (11%), and passes the marks that were set beforehand. Its changes between like molecules are 19% off, and 58 of the 58 clear ones have the right sign. The other methods' mean errors are PBE0-D3(BJ) 15% on 32, r²SCAN-D4 10% on 32, ωB97M(2) 9.7%, CCSD(T) 7.6%. Cases that the two ωB97M functionals were probably fitted to don't count for those.", "check_of_the_search": "Of 139 random reactions that were searched again, with 2.5 times the effort and other random starts, 0 of 263 species and 2 of 32 saddles came out over 4 kJ/mol lower. The largest fall in a barrier was 41 kJ/mol (13%). The reaction enthalpies moved by a mean of 0.1 kJ/mol (0.04%). That leaves out 1 whose repeat hadn't ended.", "products_less_reactants": {"enthalpy_at_298_K_kJ_per_mol": {"ωB97M-V": -91.5, "PBE0-D3(BJ)": -83.0, "r²SCAN-D4": -95.7, "ωB97M(2)": -90.2, "CCSD(T)": -91.7}, "agreement": "The 5 values agree on its sign. They span 13 kJ/mol, or 14% of ωB97M-V's.", "its_parts_kJ_per_mol": {"ωB97M-V electronic energy": -79.2, "spin–orbit shift": 0.0, "PBE0-D3(BJ) zero-point energy": -14.9, "heating to 298 K": 2.6}, "PBE0-D3(BJ)_entropy_at_298_K_J_per_mol_K": -19, "ωB97M-V_Gibbs_energy_at_1_bar_kJ_per_mol": {"298 K": -86, "500 K": -83, "700 K": -81}, "D3(BJ)_dispersion's_part_of_PBE0's_value_kJ_per_mol": -2.9}, "barrier": {"path": "One step, in the reactant's spin, in which one molecule of the co-reactant binds to the centre, and passes a hydrogen to the leaving ligand's donor atom. No other mechanism was searched, and one may be faster. Any complex of the two reactants isn't calculated here. Where a Lewis acid meets a base such as NH3 or H2O, the barrier from their complex can be higher by 100 kJ/mol or more.", "search": "It's the lowest found in 16 tries with the learned potential OrbMol-v2, refined in PBE0-D3(BJ). Only the potential's own saddle, which lies close by, was followed downhill to both sides.", "check_against_measurements": "This kind of step is unchecked, as the check had no such case. A check on 9 measured activation energies (of β-hydride elimination from alkyls of B, Al and Ga, and of the decay of SiH4, Si2H6 and GeH4) missed its marks, as only 5 gave a saddle in PBE0. With ωB97M-V added for such saddles, 9 of the same cases give one, and ωB97M-V is off by a mean of 10 kJ/mol (6.3%), and most on Si2H6, whose saddle lies under its products. Its changes between like molecules are 83% off, and too few are clear for a verdict.", "from_the_separate_reactants_to_the_saddle_without_tunnelling": {"enthalpy_at_298_K_kJ_per_mol": {"ωB97M-V": 152.8, "PBE0-D3(BJ)": 146.3, "r²SCAN-D4": 139.9, "ωB97M(2)": 160.3, "CCSD(T)": 163.0}, "agreement": "The 5 values agree on its sign. They span 23 kJ/mol, or 15% of ωB97M-V's.", "its_parts_kJ_per_mol": {"ωB97M-V electronic energy": 161.7, "spin–orbit shift": 0.0, "PBE0-D3(BJ) zero-point energy": -3.5, "heating to 298 K": -5.4}, "PBE0-D3(BJ)_entropy_at_298_K_J_per_mol_K": -141, "ωB97M-V_Gibbs_energy_at_1_bar_kJ_per_mol": {"298 K": 195, "500 K": 224, "700 K": 253}, "D3(BJ)_dispersion's_part_of_PBE0's_value_kJ_per_mol": -8.2}, "saddle_in_PBE0-D3(BJ)": {"imaginary_wavenumber_cm⁻¹": 974, "breaking": [{"bond": "O–H", "length_Å": 1.098, "order": 0.5}, {"bond": "Si–H", "length_Å": 1.785, "order": 0.41}], "forming": [{"bond": "H–H", "length_Å": 1.163, "order": 0.27}, {"bond": "Si–O", "length_Å": 1.946, "order": 0.41}], "moving_hydrogen's_intrinsic_charge_e": 0.33, "centre's_intrinsic_charge_e": 1.22, "atoms_Å": "Si 0.000 0.000 0.000; H -1.357 -1.155 0.114; C 1.104 -1.211 0.898; H 0.906 -1.160 1.972; H 2.158 -0.967 0.744; H 0.917 -2.235 0.575; C 0.900 1.664 0.178; H 1.085 1.925 1.222; H 0.354 2.492 -0.284; H 1.868 1.600 -0.328; C -0.155 -0.162 -1.865; H -1.020 0.406 -2.219; H 0.728 0.238 -2.369; H -0.307 -1.201 -2.160; O -1.441 0.690 1.111; H -1.810 -0.258 0.700; H -1.884 1.489 0.805"}}, "rates": {"method": "Transition-state theory for this one path, with no tunnelling or recrossing, for a free precursor molecule in 100 Pa of the co-reactant. It's capped where the step or its reverse would outrun the collisions of hard spheres 5 Å across. Where the two bind by over about 90 kJ/mol, most of the precursor can be held as their complex, and reacts more slowly than this. It's the forward rate alone, in the high-pressure limit, so a small molecule at a reactor's pressure can be far slower, and a surface far faster. The rates aren't checked against measurements, and an error of 10 kJ/mol changes one 8-fold at 300 °C. The methods share their entropies, whose error can be tenfold too, and isn't in the spread.", "200 °C": {"log10_of_the_rate_per_s": {"ωB97M-V": -14.3, "PBE0-D3(BJ)": -13.6, "r²SCAN-D4": -12.9, "ωB97M(2)": -15.1, "CCSD(T)": -15.4}, "spread_across_methods_in_powers_of_ten": 2.5, "in_ωB97M-V": {"set_by": "the saddle", "ΔH_kJ_per_mol": 153, "log10_of_the_prefactor_of_exp(−ΔH/RT)_per_s": 2.6}}, "300 °C": {"log10_of_the_rate_per_s": {"ωB97M-V": -11.3, "PBE0-D3(BJ)": -10.7, "r²SCAN-D4": -10.1, "ωB97M(2)": -12.0, "CCSD(T)": -12.2}, "spread_across_methods_in_powers_of_ten": 2.1, "in_ωB97M-V": {"set_by": "the saddle", "ΔH_kJ_per_mol": 153, "log10_of_the_prefactor_of_exp(−ΔH/RT)_per_s": 2.7}}, "400 °C": {"log10_of_the_rate_per_s": {"ωB97M-V": -9.2, "PBE0-D3(BJ)": -8.7, "r²SCAN-D4": -8.2, "ωB97M(2)": -9.8, "CCSD(T)": -10.0}, "spread_across_methods_in_powers_of_ten": 1.8, "in_ωB97M-V": {"set_by": "the saddle", "ΔH_kJ_per_mol": 154, "log10_of_the_prefactor_of_exp(−ΔH/RT)_per_s": 2.8}}}, "species": [{"species": "SiHMe3", "name": "trimethylsilane", "formula": "C3H10Si", "spin": "singlet", "starts_relaxed": {"by the learned potential": 16, "by DFT, until clearly higher": 1}, "in_PBE0-D3(BJ)": {"bonds_to_the_centre": [{"ligand": "H", "count": 1, "distances_Å": {"Si–H": 1.493}, "bond_order": 0.92, "relaxed_force_constant_N_per_m": 271, "ligand's_intrinsic_charge_e": -0.16}, {"ligand": "Me", "count": 3, "distances_Å": {"Si–C": 1.873}, "bond_order": 0.91, "relaxed_force_constant_N_per_m": 285, "ligand's_intrinsic_charge_e": -0.29}], "angles_degrees": {"C–Si–C": [110], "C–Si–H": [109]}, "centre's_charge_e": {"intrinsic": 1.03, "Bader": 2.81}, "dipole_moment_D": 0.59, "highest_filled_level_eV": -8.54, "orbital_gap_eV": 8.36, "zero_point_energy_kJ_per_mol": 311.5, "entropy_at_298_K_J_per_mol_K": 331, "strongest_harmonic_infrared_bands_[cm⁻¹,km/mol]": [[868, 61], [911, 317], [1273, 77], [2176, 158], [3130, 58]], "atoms_Å": "Si 0.000 0.000 0.000; H -1.474 -0.203 0.126; C 0.868 -1.176 1.171; H 0.572 -0.993 2.206; H 1.953 -1.056 1.107; H 0.632 -2.216 0.934; C 0.400 1.775 0.447; H 0.096 2.003 1.471; H -0.112 2.474 -0.218; H 1.474 1.962 0.366; C 0.504 -0.354 -1.769; H -0.006 0.313 -2.466; H 1.581 -0.216 -1.899; H 0.263 -1.381 -2.051"}}, {"species": "H2O", "name": "water", "formula": "H2O", "smiles": "O", "spin": "singlet"}, {"species": "SiMe3(OH)", "name": "hydroxytrimethylsilane", "formula": "C3H10OSi", "spin": "singlet", "starts_relaxed": {"by the learned potential": 24, "by DFT, until clearly higher": 1}, "in_PBE0-D3(BJ)": {"bonds_to_the_centre": [{"ligand": "Me", "count": 3, "distances_Å": {"Si–C": 1.87}, "bond_order": 0.85, "relaxed_force_constant_N_per_m": 286, "ligand's_intrinsic_charge_e": -0.32}, {"ligand": "OH", "count": 1, "distances_Å": {"Si–O": 1.661}, "bond_order": 0.79, "relaxed_force_constant_N_per_m": 433, "ligand's_intrinsic_charge_e": -0.47}], "angles_degrees": {"C–Si–C": [109, 111], "C–Si–O": [105, 110]}, "centre's_charge_e": {"intrinsic": 1.41, "Bader": 2.97}, "dipole_moment_D": 1.3, "highest_filled_level_eV": -7.99, "orbital_gap_eV": 7.66, "zero_point_energy_kJ_per_mol": 326.9, "entropy_at_298_K_J_per_mol_K": 370, "strongest_harmonic_infrared_bands_[cm⁻¹,km/mol]": [[743, 62], [858, 114], [888, 249], [929, 90], [1275, 119]], "atoms_Å": "Si 0.000 0.000 0.000; C 1.639 -0.864 0.254; H 2.250 -0.335 0.989; H 1.491 -1.885 0.611; H 2.212 -0.913 -0.675; C -0.991 0.028 1.575; H -0.461 0.569 2.361; H -1.182 -0.986 1.931; H -1.954 0.517 1.418; C 0.304 1.733 -0.632; H -0.638 2.258 -0.802; H 0.889 2.314 0.086; H 0.858 1.723 -1.574; O -0.938 -0.849 -1.076; H -0.595 -0.974 -1.959"}}, {"species": "H2", "name": "hydrogen", "formula": "H2", "smiles": "[H][H]", "spin": "singlet"}], "run_times": ["search over shapes, conformers and spins, with the learned potential OrbMol-v2, 4 runs (2 to 15 atoms): 10 to 23 s each on 4 vCPUs (AMD EPYC).", "PBE0-D3(BJ) relaxations and vibrations, in the DFT code, 4 runs (2 to 15 atoms): 3 to 35 s each on 4 vCPUs (AMD EPYC).", "single points in four functionals, with PBE0's charges and bond orders, in the DFT code, 4 runs (2 to 15 atoms): 10 to 58 s each on 4 vCPUs (AMD EPYC).", "CCSD(T) in a triple-zeta basis, and MP2 in a quadruple-zeta one, in the DFT code, 3 runs (14 to 17 atoms): 14 to 47 s each on 16 vCPUs (AMD EPYC).", "CCSD(T) in a triple-zeta basis, and MP2 in a quadruple-zeta one, in the DFT code, 2 runs (2 to 3 atoms): 3 s each on 4 vCPUs (AMD EPYC).", "search for the saddle point, with the learned potential OrbMol-v2 (17 atoms): 171 s on 4 vCPUs (AMD EPYC).", "PBE0-D3(BJ) saddle search and vibrations, in the DFT code (17 atoms): 30 s on 8 vCPUs (AMD EPYC).", "single points in four functionals, with PBE0's charges and bond orders, in the DFT code (17 atoms): 32 s on 8 vCPUs (AMD EPYC)."]}